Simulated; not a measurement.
{"formula": "BaNiZn2Ga", "space_group": "P4/mmm", "property": "orbital make-up of the electronic states", "method": {"name": "r²SCAN, with Löwdin's projections of the states", "program": "our DFT code", "known_error": "In our tests on 61 crystals, our DFT code and VASP agreed within 0.05 eV on a centre and 1 point on a share nine times in ten, but another choice of orbitals often changes a share by 10 to 60% of itself, and typically moves a centre by 0.1 eV, or by 0.3 for an early metal's d and 0.7 for a metal's p."}, "notes": ["Our DFT code projects the states on free atoms' orbitals, made orthogonal by Löwdin's method, and our own script averages over energy, so counts and shares are approximate.", "A shell's centre is the mean energy of the middle 80% of its filled states, over all its element's atoms, and its marks are the means around their 10% and 90% points. Its count includes its share of the bonds, so a formally empty shell has one too.", "In our tests against measurement (in arXiv:1505.05245 and arXiv:2007.11150), r²SCAN put the d states of Zn and Cd 1.6 to 3.2 eV too high.", "Energies are from the Fermi level, and states are counted down to −12 eV, or −17 for Ba 5p, Zn 3d, Ga 4s and Ga 4p. A shell may have gaps between its marks, so its centre is a mean and needn't be a level. Weight in a distant band can pull a mark far out, and the centre too.", "Densities of states are of both spins, and are converged to about 5%, except beside narrow peaks and in dips. Those at the Fermi level are averaged over about 0.1 eV, so beside a steep edge they take in its tail.", "The rest of the states lies in shells that aren't named, such as most elements' outer s, or in no orbital, as between the atoms. Most metals' empty p shells aren't projected on, so their neighbours' counts and shares take in part of that weight.", "The empty d shell of Ba is projected on for the shares, and not for the counts.", "The d shell of Ba is wide enough to take in part of the neighbours' states, so its weight at the Fermi level can be too high.", "These states are calculated without spin–orbit coupling, which would split Ba 5p."], "caution": "The crystal's structure or ground state is in some doubt; see the notes after the results.", "values": {"filled_shells": {"Ba 5p": {"electrons_per_atom": 5.9, "centre_eV": -13.84, "lower_mark_eV": -14.0, "upper_mark_eV": -13.2}, "Ni 3d": {"electrons_per_atom": 9.0, "centre_eV": -2.35, "lower_mark_eV": -3.2, "upper_mark_eV": -1.6}, "Zn 3d": {"electrons_per_atom": 10.0, "centre_eV": -7.37, "lower_mark_eV": -7.6, "upper_mark_eV": -7.2}, "Ga 4s": {"electrons_per_atom": 1.6, "centre_eV": -6.23, "lower_mark_eV": -8.0, "upper_mark_eV": -3.6}, "Ga 4p": {"electrons_per_atom": 2.9, "centre_eV": -2.49, "lower_mark_eV": -6.7, "upper_mark_eV": -0.5}}, "states_at_the_fermi_level_per_eV_per_atom": 0.53, "mean_states_per_eV_per_atom_in_ranges_from_the_fermi_level": {"−1.5 to 0 eV": 0.39, "−0.3 to 0 eV": 0.51, "0 to 0.3 eV": 0.53, "0 to 1.5 eV": 0.47}, "shares_at_the_fermi_level_percent": {"Ba 5d": 48, "Ni 3d": 18, "Ga 4p": 17, "Ga 4s": 1, "Zn 3d": 1, "the rest": 15}, "states_at_the_fermi_level_per_eV_per_atom_of_its_element": {"Ba 5d": 1.28, "Ni 3d": 0.49, "Zn 3d": 0.01, "Ga 4s": 0.023, "Ga 4p": 0.44}}, "structure": {"cell": {"a": 4.758, "c": 4.625}, "sites": [["Ba", "1a", 0, 0, 0], ["Ni", "1d", 0.5, 0.5, 0.5], ["Zn", "2e", 0, 0.5, 0.5], ["Ga", "1c", 0.5, 0.5, 0]], "relaxed_in": "r²SCAN", "starting_structure": "a calculated one from the Alexandria database"}, "ground_state": {"method": "r²SCAN", "program": "our DFT code", "energy_above_hull_meV_per_atom": 75, "magnetic_order": "ferromagnetic"}, "notes_on_the_results": {"notes": ["Within 1.5 eV of the Fermi level the density of states, per eV and atom and averaged over about 0.1 eV, is highest (0.60) at +1.30 eV. Within 1.5 eV of the Fermi level it is lowest (0.22) at −0.55 eV.", "The remaining notes are on the crystal's structure and ground state.", "DFT often gives a metal weak moments that the real one lacks, so this one's may not be real."]}, "run_times": {"this_property": ["Our DFT code, r²SCAN single point with density of states, 4 runs (5 atoms, 14×14×14 k-mesh for the density of states, spin-polarised): from 31 s (8×8×8 k-mesh) to 63 s (1,452 k-points) on 16 vCPUs (Intel Xeon), summing to 2.9 min.", "Of these, the runs added for the analysis of the shells (methods run: r²SCAN) used 25 vCPU-minutes.", "Of these, the runs added for the analysis of the Fermi level (methods run: r²SCAN) used 21 vCPU-minutes.", "A calculation may also rest on runs that weren't added for it."]}}